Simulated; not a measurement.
{"formula": "LiScAs2O7", "space_group": "C2", "property": "lattice thermal conductivity", "of": {"temperature_K": 300}, "method": {"name": "harmonic phonons by finite displacements in r²SCAN", "program": "Our DFT code for the forces and phonopy 4.13 for the interpolation, with our own scripts for the force constants and sums", "known_error": "In our tests of r²SCAN, 11 of 136 crystals with a measured structure had an imaginary mode, and in 7 crystals whose lowest mode was at 20i to 73i cm⁻¹, VASP's lay within 9 cm⁻¹ of it."}, "notes": ["The remaining notes are on the crystal's structure and ground state.", "The gap in r²SCAN is typically 20 to 30% too narrow, by our tests."], "caution": "Some of these results are doubtful; see the notes after them.", "values": {"conductivity_W_per_m_K": null}, "structure": {"cell": {"a": 6.794, "b": 8.557, "c": 4.857, "beta": 103.97}, "sites": [["Li", "2a", 0, 0, 0], ["Sc", "2a", 0, 0.3798, 0], ["As", "4c", 0.2161, 0.7141, 0.409], ["O", "2b", 0, 0.7861, 0.5], ["O", "4c", 0.1116, 0.1957, 0.2814], ["O", "4c", 0.1755, 0.5415, 0.2506], ["O", "4c", 0.2475, 0.857, 0.1872]], "relaxed_in": "r²SCAN", "starting_structure": "a calculated one from the Materials Project"}, "ground_state": {"method": "r²SCAN", "program": "our DFT code", "energy_above_hull_meV_per_atom": 0, "magnetic_order": "none"}, "notes_on_the_results": {"notes": ["No conductivity was calculated, since the Boltzmann equation needs every phonon to be real.", "There are imaginary modes at 2 of the 6 wavevectors that were calculated. The lowest calculated mode is 44i cm⁻¹ at Γ. It has 49% of its kinetic energy on Li and 48% on O. Li moves furthest. So the crystal would distort at 0 K, unless zero-point motion prevents it. Heat can make such a structure stable, which harmonic phonons can't show."]}, "run_times": {"this_property": ["Our DFT code, r²SCAN single point, 155 runs: from 10 s (11 atoms, 96 k-points) to 39 s (22 atoms, 48 k-points) on 4 vCPUs (AMD EPYC), summing to 61 min.", "Our DFT code, r²SCAN DFPT permittivity and Born charges with their ground state (11 atoms, 75 k-points, further k-points of its own for the field's response): 10 s on 16 vCPUs (AMD EPYC).", "phonopy, phonon spectrum and thermal properties from given force constants (11 atoms): 4 s on 4 vCPUs (AMD EPYC).", "phonopy, phonon density of states from given force constants (11 atoms): 3 s on 4 vCPUs (AMD EPYC).", "Together these used 4.1 vCPU-hours."]}}